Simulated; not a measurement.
{"formula": "Mg2ZrSnO6", "space_group": "R3", "property": "piezoelectric response", "method": {"name": "r²SCAN, from the Berry phases and stresses of strained cells, the Born charges and the vibrations at Γ, at 0 K", "program": "dft", "known_error": "In our tests of r²SCAN on three crystals like wurtzite, d₃₃ was 2 to 20% from the measured one, and a soft crystal's coefficients, or those whose electrons' and atoms' parts largely cancel, can be much further off."}, "notes": ["The coefficients are the independent ones of one domain, in Voigt's notation, with x along a and y in the plane of a and b. e is for a held strain, and d for a free crystal. Both change sign in the inverted crystal.", "The values leave out spin–orbit coupling.", "The remaining notes are on the crystal's structure and ground state.", "The gap in r²SCAN is typically 20 to 30% too narrow, by our tests."], "structure": {"cell": {"a": 5.262, "c": 14.176}, "sites": [["Mg", "3a", 0, 0, 0], ["Mg", "3a", 0, 0, 0.4961], ["Zr", "3a", 0, 0, 0.2098], ["Sn", "3a", 0, 0, 0.7063], ["O", "9b", 0.0338, 0.3601, 0.7713], ["O", "9b", 0.0349, 0.6695, 0.2725]], "relaxed_in": "r²SCAN", "starting_structure": "a calculated one from the Alexandria database"}, "values": {"largest_longitudinal_e_C_per_m2": 0.6, "largest_longitudinal_d_pC_per_N": 2.0, "largest_shear_d_pC_per_N": 4.6, "size_of_hydrostatic_d_pC_per_N": 3.2, "largest_longitudinal_g_mV_m_per_N": 16.8, "largest_thickness_coupling_k2_percent": 0.9, "largest_shear_thickness_coupling_k2_percent": 1.2, "largest_clamped_film_e31f_C_per_m2": 0.65, "largest_harvesting_figure_GPa": 3.3, "e_C_per_m2": {"e11": -0.04, "e14": -0.02, "e15": 0.32, "e22": 0.28, "e31": -0.51, "e33": -0.6}, "d_pC_per_N": {"d11": -0.1, "d14": -0.1, "d15": 3.4, "d22": 1.6, "d31": -0.8, "d33": -1.6}, "elastic_constants_GPa": {"C11": 307, "C12": 124, "C13": 102, "C33": 269, "C44": 99.6, "C14": 3.6, "C15": -3.9}}, "ground_state": {"method": "r²SCAN", "program": "dft", "energy_above_hull_meV_per_atom": 35, "magnetic_order": "none"}, "notes_on_the_results": {"notes": ["The longitudinal e is largest in size along c, at −0.60 C/m². Of that, +0.27 comes from the electrons with the atoms held, and −0.87 from the atoms' shifts, to which the vibration at 252 cm⁻¹ (50% O, 22% Sn, 15% Zr and 13% Mg, by kinetic energy) gives −1.31.", "A plate's most nearly longitudinal thickness vibration has a coupling k² of up to 0.9%, with the plate's normal along c. Along it, the static permittivity with the cell held is 15.8, and the stiffness against stretching is 269 GPa. A shear thickness vibration's k² is up to 1.2%, with the normal along (x, y, z) = (0.47, 0.88, 0.00). Its motion is along (x, y, z) = (0.84, −0.44, −0.33), with an e of 0.36 C/m² in size and a stiffness at zero field of 90.0 GPa. The static permittivity along that normal is 13.3.", "In a film that its substrate holds in the plane, the transverse coefficient e₃₁,f, which is the charge on its faces for a stretch in the plane, is up to 0.65 C/m² in size, with the film's normal along (x, y, z) = (−0.75, 0.00, 0.67). With that normal, e₃₁,f is −0.65 C/m² for a stretch along (x, y, z) = (0.60, −0.45, 0.67), against −0.26 for one across that. Of the −0.65, +0.04 comes from the electrons with the atoms held, and −0.69 from the atoms' shifts. The harvesting figure e₃₁,f²/ε is up to 3.3 GPa, with the normal along (x, y, z) = (−0.76, 0.00, 0.65), where the film's relative permittivity is 14.4.", "In size, the largest longitudinal d is 2.0 pC/N, along (x, y, z) = (0.03, 0.95, 0.31). The largest voltage coefficient g of a plate with electrodes on its faces, which is d over the free crystal's permittivity, both along its normal, is 16.8 mV m/N, along (x, y, z) = (0.03, 0.96, 0.29). The largest shear coefficient of any cut is 4.6 pC/N in size, with the field along a, and the shear in a plane that contains the field. The hydrostatic coefficient, which is the polarisation that an equal pressure on all sides gives, is 3.2 pC/N in size. For a field along the polar axis, in whichever sense gives the larger result, the least of the three principal strain coefficients is 0.8 pC/N. That is no further from zero than its error of 0.8 pC/N, so its sign isn't settled."]}, "run_times": {"this_property": ["r²SCAN DFPT Γ-point phonons, permittivity and Born charges with their ground state (10 atoms, 98 k-points, further k-points of its own for the field's response): 14 s on 16 vCPUs (AMD EPYC).", "r²SCAN single point with Berry-phase polarisation, 5 runs (10 atoms, 5×5×5 k-mesh): 7 to 22 s each on 4 vCPUs, summing to 92 s.", "Together these used 9.9 vCPU-minutes."]}}